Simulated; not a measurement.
{"formula": "Co2GaGe", "space_group": "P4/mmm", "property": "magnetic ground state among collinear orders", "method": {"name": "r²SCAN", "program": "dft", "known_error": "On metals of V to Ni other than oxides and halides in our tests, it told rightly whether a magnet has a net moment or is an antiferromagnet in 82 of 96, made strong magnets' net moments 14% too large on average, and gave moments to 13 of 22 that have no magnetic order. Its competing phases and elements may have used any of our builds. Put on one zero, their energies agreed within 0.13 meV per atom in nine of ten, but about one magnetic run in fifty ended in another state."}, "notes": ["The moments are spins alone, and a site's is that within a sphere whose radius is about 0.4 of its atom's shortest bond.", "The polarisation is averaged over about 0.1 eV.", "Moments that are too large can reverse the polarisation's sign, as they do in iron.", "r²SCAN puts the magnetic metals Cr, Fe and Co too low in energy beside many of their compounds, so one that has been made can seem unstable, most of all where that element is among its competing phases.", "In our tests r²SCAN made most magnetic metals' net moments too large, a few by over half. A weak moment can be several times too large, and even a large one may not be real."], "caution": "Some of these results are doubtful; see the notes after them.", "structure": {"cell": {"a": 2.869, "c": 5.744}, "sites": [["Co", "2g", 0, 0, 0.259], ["Ga", "1c", 0.5, 0.5, 0], ["Ge", "1d", 0.5, 0.5, 0.5]], "relaxed_in": "r²SCAN", "starting_structure": "a calculated one from the Alexandria database"}, "values": {"magnetic_order": "ferromagnetic", "kind_of_order_is_decided_in_this_method": true, "net_moment_μB_per_formula_unit": 1.44, "magnetisation_T": 0.36, "site_moments_μB": {"Co": 0.83}, "spin_polarisation_at_fermi_level_percent": 24, "list_of_orders": [{"order": "parallel spins", "energy_meV_per_magnetic_atom": 0}, {"order": "spins opposed in none of the Co–Co pairs at 2.77 Å, none at 2.87 Å and all at 2.98 Å", "energy_meV_per_magnetic_atom": 28}, {"order": "spins opposed in all of the Co–Co pairs at 2.77 Å, none at 2.87 Å and none at 2.98 Å", "energy_meV_per_magnetic_atom": 35}, {"order": "spins opposed in all of the Co–Co pairs at 2.77 Å, none at 2.87 Å and all at 2.98 Å", "energy_meV_per_magnetic_atom": 52}]}, "ground_state": {"method": "r²SCAN", "program": "dft", "energy_above_hull_meV_per_atom": 90}, "notes_on_the_results": {"notes": ["By their coarse meshes of k-points, the list's energies can be several meV off.", "This is the lowest state found from 18 collinear starts. The list's distances and energies, per Co, are from rougher runs with fewer k-points, on the structure relaxed from parallel spins. With the two compared states relaxed and with the full k-points, the best other state of short period (spins opposed in all of the pairs at 2.77 Å, none at 2.87 Å and all at 2.98 Å) lies 48 meV per Co higher. An order that turns over less often, as with two layers up and two down, or unevenly, as with one spin in four, lies closer to parallel spins, at +28 meV per Co with the full k-points, but isn't counted as the best other state. At least one more order whose period is longer than the shortest in its direction lies closer too, and isn't counted either. The list leaves out further states, from +53 up."]}}